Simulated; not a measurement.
{"formula": "Na2CrO4", "space_group": "Cmcm", "property": "dielectric response", "method": {"name": "r²SCAN perturbation theory, at 0 K", "program": "dft"}, "notes": ["The indices and the reflectance, at normal incidence, hold well below the gap and above the vibrations, and the polarisability is by Clausius and Mossotti's relation. A single permittivity is a mean over directions, and the single index and the reflectance follow from the mean electronic permittivity. The principal indices are listed lowest first, and the birefringence is their spread.", "Tensors have x along a and y in the plane of a and b, and a Born tensor is that of the atom at its site's listed position, with a row for each direction of the field. An element's sites are numbered in the structure's order.", "The listed frequencies are harmonic, at Γ and transverse, with each degenerate set given once. Stability away from Γ wasn't calculated.", "The remaining notes are on the crystal's structure and ground state.", "In a chromate or an alkali metal's vanadate, the gap in r²SCAN can be too wide, as four were by 15 to 23% in our tests."], "caution": "Some of these results are doubtful; see the notes after them.", "structure": {"cell": {"a": 5.839, "b": 9.152, "c": 7.085}, "sites": [["Na", "4a", 0, 0, 0], ["Na", "4c", 0, 0.3139, 0.25], ["Cr", "4c", 0, 0.6458, 0.25], ["O", "8f", 0, 0.2506, 0.5629], ["O", "8g", 0.2297, 0.5405, 0.25]], "relaxed_in": "r²SCAN", "starting_structure": "a measured one from the Crystallography Open Database"}, "values": {"static_permittivity": null, "electronic_permittivity": 2.76, "ionic_permittivity": null, "refractive_index": 1.66, "principal_refractive_indices": [1.655, 1.665, 1.667], "birefringence": 0.012, "reflectance_below_the_gap": 0.062, "electronic_polarisability_Å3_per_formula_unit": 8.37, "static_permittivity_tensor": null, "electronic_permittivity_tensor": [[2.77, 0, 0], [0, 2.74, 0], [0, 0, 2.78]], "born_charges_e": [{"site": "Na1", "mean": 1.26, "tensor": [[1.42, 0, 0], [0, 1.28, 0.32], [0, -0.24, 1.07]]}, {"site": "Na2", "mean": 1.12, "tensor": [[1.02, 0, 0], [0, 1.1, 0], [0, 0, 1.25]]}, {"site": "Cr", "mean": 2.76, "tensor": [[2.62, 0, 0], [0, 2.77, 0], [0, 0, 2.9]]}, {"site": "O1", "mean": -1.28, "tensor": [[-0.6, 0, 0], [0, -1.25, -0.81], [0, -0.98, -1.98]]}, {"site": "O2", "mean": -1.29, "tensor": [[-1.92, 0.88, 0], [0.82, -1.33, 0], [0, 0, -0.63]]}], "infrared_active_frequencies_cm-1": [31, 108, 115, 173, 191, 197, 223, 227, 235, 268, 387, 389, 407, 432, 901, 904, 935, 957], "permittivity_that_each_adds": null, "other_optical_frequencies_cm-1": [55, 60, 106, 116, 116, 126, 156, 169, 172, 175, 279, 357, 363, 377, 404, 413, 430, 890, 904, 946, 980], "highest_polar_longitudinal_frequency_cm-1": 1012}, "measured": ["Measured: refractive index 1.765 (powder, at 589 nm, least principal value, grain immersion in white light).", "Measured: refractive index 1.788 (powder, at 589 nm, greatest principal value, grain immersion in white light)."], "ground_state": {"method": "r²SCAN", "program": "dft", "energy_above_hull_meV_per_atom": 0, "magnetic_order": "none"}, "notes_on_the_results": {"notes": ["The static permittivity is too unsure to count as a result. It rests on a polar vibration so soft, at 31 cm⁻¹, that a small error in the forces would change it by more than a fifth. As calculated, the static permittivity would be 37.0 along a, 5.82 along b and 4.90 along c, with a mean of 15.9. The polar vibrations' mean frequency, weighted by what each adds and taken over inverse squares, is only roughly 35 cm⁻¹.", "The lowest optical vibration's kinetic energy is 61% O and 36% Na, and the highest one's 67% O and 33% Cr.", "The structure's symmetry forbids piezoelectricity."], "on_the_method": {"known_error": "In our tests against measurements, in r²SCAN, electronic permittivities under 5, in transition metals' compounds, were typically 10% off (4 crystals)."}}, "run_times": {"this_property": ["r²SCAN DFPT Γ-point phonons, permittivity and Born charges with their ground state (14 atoms, 48 k-points, further k-points of its own for the field's response): 23 s on 16 vCPUs (AMD EPYC)."]}}